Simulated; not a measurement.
{"formula": "PtZnAl2", "space_group": "Cmcm", "property": "orbital make-up of the electronic states", "method": {"name": "r²SCAN, with Löwdin's projections of the states", "program": "our DFT code", "known_error": "In our tests on 61 crystals, our DFT code and VASP agreed within 0.05 eV on a centre and 1 point on a share nine times in ten, but another choice of orbitals often changes a share by 10 to 60% of itself, and typically moves a centre by 0.1 eV, or by 0.3 for an early metal's d and 0.7 for a metal's p."}, "notes": ["Our DFT code projects the states on free atoms' orbitals, made orthogonal by Löwdin's method, and our own script averages over energy, so counts and shares are approximate.", "A shell's centre is the mean energy of the middle 80% of its filled states, over all its element's atoms, and its marks are the means around their 10% and 90% points. Its count includes its share of the bonds, so a formally empty shell has one too.", "In our tests against measurement (in arXiv:1505.05245 and arXiv:2007.11150), r²SCAN put the d states of Zn and Cd 1.6 to 3.2 eV too high.", "Energies are from the Fermi level, and states are counted down to −12 eV, or −17 for Zn 3d and Al 3p. A shell may have gaps between its marks, so its centre is a mean and needn't be a level. Weight in a distant band can pull a mark far out, and the centre too.", "Densities of states are of both spins, and are converged to about 5%, except beside narrow peaks and in dips. Those at the Fermi level are averaged over about 0.1 eV, so beside a steep edge they take in its tail.", "The rest of the states lies in shells that aren't named, such as most elements' outer s, or in no orbital, as between the atoms. Most metals' empty p shells aren't projected on, so their neighbours' counts and shares take in part of that weight.", "These states are calculated without spin–orbit coupling, which would split Pt 5d."], "structure": {"cell": {"a": 3.244, "b": 9.488, "c": 8.109}, "sites": [["Pt", "4c", 0, 0.2383, 0.25], ["Zn", "4c", 0, 0.9604, 0.25], ["Al", "8f", 0, 0.3641, 0.5377]], "relaxed_in": "r²SCAN", "starting_structure": "a calculated one from the Alexandria database"}, "values": {"filled_shells": {"Pt 5d": {"electrons_per_atom": 9.1, "centre_eV": -4.47, "lower_mark_eV": -6.4, "upper_mark_eV": -2.5}, "Zn 3d": {"electrons_per_atom": 10.0, "centre_eV": -7.7, "lower_mark_eV": -8.0, "upper_mark_eV": -7.0}, "Al 3p": {"electrons_per_atom": 2.4, "centre_eV": -4.17, "lower_mark_eV": -8.5, "upper_mark_eV": -0.8}}, "states_at_the_fermi_level_per_eV_per_atom": 0.22, "mean_states_per_eV_per_atom_in_ranges_from_the_fermi_level": {"−1.5 to 0 eV": 0.31, "−0.3 to 0 eV": 0.22, "0 to 0.3 eV": 0.2, "0 to 1.5 eV": 0.21}, "shares_at_the_fermi_level_percent": {"Al 3p": 52, "Pt 5d": 15, "Zn 3d": 1, "the rest": 31}, "states_at_the_fermi_level_per_eV_per_atom_of_its_element": {"Pt 5d": 0.13, "Zn 3d": 0.009, "Al 3p": 0.23}}, "ground_state": {"method": "r²SCAN", "program": "our DFT code", "energy_above_hull_meV_per_atom": 126, "magnetic_order": "none"}, "notes_on_the_results": {"notes": ["Within 1.5 eV of the Fermi level the density of states, per eV and atom and averaged over about 0.1 eV, is highest (0.37) at the lower end of that range. Within 1.5 eV of the Fermi level it is lowest (0.18) at +0.80 eV."]}, "run_times": {"this_property": ["Our DFT code, r²SCAN single point with density of states (8 atoms, 720 k-points, 3,528-point k-mesh for the density of states): 29 s on 16 vCPUs (Intel Xeon)."]}}